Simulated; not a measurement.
{"formula": "SrFe2(SeO3)4", "space_group": "P2/m", "property": "band gap and magnetic moments under pressure", "method": {"name": "r²SCAN+U (U = 2.5 eV on Fe), from cells of slightly less and more volume with the shape and atoms relaxed, at 0 K", "program": "dft", "known_error": "In our tests of r²SCAN on nine mostly stiff crystals without moments, the gap's dE/d ln V was on average 1.0 eV from the measured one and its dE/dP 7 meV per GPa, though a soft crystal's error per GPa can be many times that, and those tests say nothing of a magnet's slopes."}, "notes": ["The remaining notes are on the crystal's structure and ground state.", "In our tests on oxides, the gap in r²SCAN with a U missed measured ones by 0.5 eV on average, and was about as often too wide as too narrow.", "r²SCAN+U can choose the wrong magnetic order, or give one to a crystal that really has none."], "caution": "Some of these results are doubtful; see the notes after them.", "structure": {"cell": {"a": 7.109, "b": 5.403, "c": 7.184, "beta": 91.5}, "sites": [["Sr", "1a", 0, 0, 0], ["Fe", "1c", 0, 0, 0.5], ["Fe", "1e", 0.5, 0.5, 0], ["Se", "2m", 0.4114, 0, 0.7789], ["Se", "2n", 0.2066, 0.5, 0.3909], ["O", "2m", 0.269, 0, 0.5873], ["O", "2n", 0.3942, 0.5, 0.254], ["O", "4o", 0.0727, 0.2567, 0.3063], ["O", "4o", 0.3173, 0.234, 0.9103]], "relaxed_in": "r²SCAN+U (U = 2.5 eV on Fe)", "starting_structure": "a calculated one from the Materials Project"}, "values": {"gap_slope_with_pressure_meV_per_GPa": -0.9, "gap_slope_with_log_volume_eV": 0.05, "least_direct_gap_slope_with_log_volume_eV": -0.09, "log_moment_slope_with_log_volume": 0.0, "hydrostatic_bulk_modulus_GPa": 50.5}, "ground_state": {"method": "r²SCAN+U", "program": "dft", "energy_above_hull_meV_per_atom": 5, "band_gap_eV": 2.57, "magnetic_order": "antiferromagnetic"}, "notes_on_the_results": {"notes": ["With 2% less and more volume (steps of 0.02 in ln V), and the shape and atoms relaxed, in the same magnetic order, the pressure changes by +1.06 and −0.96 GPa, which is a bulk modulus of 50.5 GPa. Each 1% of volume changes a by 0.45%, b by 0.15% and c by 0.40%, and the angles too.", "The r²SCAN+U gap changes by −2 meV when squeezed and by 0 meV when stretched, so dE/d ln V is 0.05 eV and dE/dP is −0.9 meV per GPa. The two sides differ, so that slope is rough.", "The least direct gap changes by +1 meV when squeezed and by −3 meV when stretched, so its dE/d ln V is −0.09 eV and its dE/dP is 1.8 meV per GPa. The two sides differ, so that slope is rough.", "The integral of the spin density's size, which is 0.52 μB per atom, changes by −0.01% when squeezed and by +0.01% when stretched, so d ln m/d ln V is 0.00.", "A slope of under 1 eV in the volume is within the method's error, so even its sign is unsure."]}, "run_times": {"this_property": ["r²SCAN+U relaxation in a fixed cell, 9 runs (38 atoms, 80 k-points, spin-polarised): from 93 s (2 steps) to 4.8 min (6 steps) on 16 vCPUs (AMD EPYC), summing to 32 min.", "r²SCAN+U single point with band energies, 3 runs (38 atoms, 80 k-points, bands at 56 k-points, spin-polarised): 93 s to 2.0 min each on 16 vCPUs (AMD EPYC), summing to 5.3 min.", "Together these used 9.8 vCPU-hours."]}}